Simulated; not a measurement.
{"formula": "Ag2CdSiTe2Se2", "space_group": "Fmm2", "property": "band gap", "method": {"name": "HSE06, without phonons or spin–orbit coupling, but for the values that name the coupling", "program": "dft", "known_error": "In our tests on 80 compounds of Cu or Ag, HSE06 missed the measured gap by 0.35 eV on average, and was usually too narrow."}, "notes": ["The change that spin–orbit coupling makes to the gap is from HSE06 made self-consistent with it.", "Coordinates of k are in the reciprocal axes of the conventional cell."], "values": {"band_gap_eV": 0.93, "gap_type": "indirect", "valence_top_at": "zone-boundary point k = (1, 0, 0)", "conduction_bottom_at": "Γ", "least_direct_gap_eV": 1.03, "least_direct_gap_at": "Γ", "band_gap_with_spin_orbit_eV": 0.89, "least_direct_gap_with_spin_orbit_eV": 0.94}, "structure": {"cell": {"a": 8.439, "b": 8.712, "c": 12.215}, "sites": [["Ag", "8b", 0.25, 0.25, 0], ["Cd", "4a", 0, 0, 0.2311], ["Si", "4a", 0, 0, 0.7289], ["Te", "8c", 0, 0.2275, 0.8553], ["Se", "8d", 0.2205, 0, 0.6175]], "relaxed_in": "r²SCAN+rVV10", "starting_structure": "a calculated one from the Open Quantum Materials Database"}, "ground_state": {"method": "r²SCAN+rVV10", "program": "dft", "energy_above_hull_meV_per_atom": 70, "band_gap_eV": 0.43, "band_gap_with_spin_orbit_eV": 0.41, "magnetic_order": "none"}, "run_times": {"this_property": ["HSE06 single point with band energies (8 atoms, 75 k-points, bands at 3 k-points): 69 s on 16 vCPUs (Intel Xeon).", "HSE06 single point (8 atoms, 75 k-points): 1.7 min on 16 vCPUs (AMD EPYC).", "HSE06 single point (8 atoms, 16 k-points): 13 s on 16 vCPUs (AMD EPYC).", "HSE06+SOC single point (8 atoms, 16 k-points): 56 s on 16 vCPUs (AMD EPYC).", "Together these used 64 vCPU-minutes."]}}